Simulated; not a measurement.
{"formula": "AgBi(CO3)2", "space_group": "C2/c", "property": "effective masses", "method": {"name": "r²SCAN without spin–orbit coupling or phonons, as the bare bands' conductivity masses, averaged over each edge's carriers at 300 K", "program": "The DFT code and BoltzTraP2 26.3.1"}, "notes": ["A carrier's mass is the harmonic mean over directions.", "The distance to the next band is the least at one k-point, among the states within 0.1 eV of the edge.", "Spin–orbit coupling on its heavy atoms can change the masses markedly.", "Coordinates of k are in the reciprocal axes of the conventional cell.", "The remaining notes are on the crystal's structure and ground state.", "r²SCAN puts Cu's and Ag's filled d levels too high, so such a compound's gap is typically 0.8 to 1.5 eV too narrow, and can close.", "With spin–orbit coupling a gap in r²SCAN is usually too narrow, so it needn't be nearer the real one than the gap without."], "caution": "Some of these results are doubtful; see the notes after them.", "values": {"electron_mass_mₑ": 1.1, "electron_masses_by_direction_mₑ": {"at 9° from the normal to the bc plane": 0.59, "at 9° from c": 1.1, "along b": 13}, "electron_density_of_states_mass_mₑ": 2.6, "effective_density_of_conduction_states_at_300_K_per_cm3": 1.1e+20, "conduction_bottom_at": "near k = (0.56, 0, −0.07)", "distance_to_the_next_conduction_band_eV": 0.87, "hole_mass_mₑ": 3.8, "hole_masses_by_direction_mₑ": {"at 19° from [101]": 1.6, "along [10−1]": 10, "along b": 23}, "hole_density_of_states_mass_mₑ": 8.6, "effective_density_of_valence_states_at_300_K_per_cm3": 6.4e+20, "valence_top_at": "near k = (0.39, 0, −0.58)", "distance_to_the_next_valence_band_eV": 0.0}, "structure": {"cell": {"a": 10.017, "b": 8.238, "c": 7.559, "beta": 122.5}, "sites": [["Ag", "4e", 0, 0.0605, 0.25], ["Bi", "4e", 0, 0.5843, 0.25], ["C", "8f", 0.2393, 0.3708, 0.289], ["O", "8f", 0.0929, 0.3746, 0.1272], ["O", "8f", 0.1514, 0.1951, 0.7188], ["O", "8f", 0.239, 0.0546, 0.5467]], "relaxed_in": "r²SCAN", "starting_structure": "a calculated one from the Alexandria database"}, "ground_state": {"method": "r²SCAN", "program": "dft", "energy_above_hull_meV_per_atom": 34, "magnetic_order": "none"}, "notes_on_the_results": {"on_the_method": {"known_error": "We have no test on bands as narrow as its holes', whose masses depend strongly on the functional, and whose real carriers often hop as small polarons."}}, "run_times": {"this_property": ["r²SCAN single point with band energies, 6 runs (20 atoms, 36 k-points): from 9 s (bands at 61 k-points) to 23 s (bands at 320 k-points) on 16 vCPUs (AMD EPYC), summing to 1.8 min.", "r²SCAN single point with band energies (20 atoms, 36 k-points, bands at 2 k-points): 10 s on 4 vCPUs (AMD EPYC).", "BoltzTraP2, band interpolation and Boltzmann transport (20 atoms, 4 bands, 620 irreducible k-points): 21 s on 4 vCPUs (AMD EPYC).", "Together these used 30 vCPU-minutes."]}}